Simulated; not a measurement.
{"formula": "Ag3TiBr2F6", "space_group": "C2/m", "property": "band gap", "method": {"name": "HSE06, without phonons or spin–orbit coupling", "program": "dft", "known_error": "In our tests HSE06 left no gap in two magnets that are measured to have one of about 1 eV or more."}, "notes": ["The calculation keeps the crystal's symmetry, so it could miss a gap that needs orbitals or charges to order, or atoms to pair.", "The remaining notes are on the crystal's structure and ground state.", "Without a U, r²SCAN can turn an insulating oxide or halide with moments into a metal.", "r²SCAN can give a metal moments that are too large, or that the real one lacks, and can choose the wrong order."], "structure": {"cell": {"a": 13.192, "b": 6.443, "c": 4.871, "beta": 88.42}, "sites": [["Ag", "2a", 0, 0, 0], ["Ag", "4f", 0.25, 0.25, 0.5], ["Ti", "2d", 0, 0.5, 0.5], ["Br", "4i", 0.1901, 0, 0.1236], ["F", "4i", 0.3787, 0, 0.7061], ["F", "8j", 0.0562, 0.2898, 0.7179]], "relaxed_in": "r²SCAN", "starting_structure": "a calculated one from the Alexandria database"}, "values": {"band_gap_eV": 0.0, "sizes_of_the_largest_moments_within_atomic_spheres_μB": {"Ag": 0.38, "Br": 0.15}}, "ground_state": {"method": "r²SCAN", "program": "dft", "energy_above_hull_meV_per_atom": 13, "band_gap_eV": 0.0, "magnetic_order": "ferromagnetic"}, "notes_on_the_results": {"notes": ["It isn't counted as a half-metal in HSE06: the majority spin has a gap of 3.64 eV, but the Fermi level lies at or beyond its lower edge.", "The remaining notes are on the crystal's structure and ground state.", "The ground state's Fermi level lies about 0.3 eV below a gap of about 2.6 eV, with 1 hole between them for every 12 atoms."]}, "run_times": {"this_property": ["HSE06 single point with band energies (12 atoms, 90 k-points, bands at 12 k-points, spin-polarised): 2.0 min on 16 vCPUs (Intel Xeon).", "PBEsol+U single point (12 atoms, 15 k-points, spin-polarised): 9 s on 4 vCPUs (Intel Xeon).", "HSE06 single point (12 atoms, 90 k-points, spin-polarised): 32 s on 16 vCPUs (AMD EPYC).", "Together these used 41 vCPU-minutes."]}}